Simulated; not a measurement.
{"formula": "Ca6NiN5", "space_group": "P6_3/mcm", "property": "refractive index and optical absorption", "method": {"name": "r²SCAN by independent particles, moved to HSE06's gap, without excitons, local fields, phonons or spin–orbit coupling", "program": "dft", "known_error": "We have no test on magnets, and in our tests on 54 other crystals with direct gaps over 1.2 eV, it missed the refractive index measured below the gap by 3% on average."}, "notes": ["HSE06 can open a false gap in a magnetic chalcogenide, pnictide or intermetallic compound of V, Cr, Fe, Co or Ni that is really a metal, or make a real gap far too wide: in one of our tests three times the measured one.", "The onsets share the error of HSE06's gap. In our tests on 44 magnetic insulators of 3d metals, HSE06 missed the measured gap, mostly an edge of absorption, by 0.7 eV on average, and was usually too wide.", "The remaining notes are on the crystal's structure and ground state.", "r²SCAN can choose the wrong magnetic order, or give one to a crystal that really has none."], "caution": "Some of these results are doubtful; see the notes after them.", "structure": {"cell": {"a": 6.166, "c": 12.215}, "sites": [["Ca", "12k", 0.3944, 0, 0.1208], ["Ni", "2a", 0, 0, 0.25], ["N", "4d", "1/3", "2/3", 0], ["N", "6g", 0.7101, 0, 0.25]], "relaxed_in": "r²SCAN", "starting_structure": "a guess, made by putting other elements into another crystal's structure, and relaxing or resizing it with learned potentials"}, "values": {"refractive_index_at_long_wavelengths": 2.45, "electronic_permittivity": 6.03, "refractive_index_at_589_nm": 2.82, "refractive_index_at_589_nm_by_polarisation": {"across c": 3.03, "along c": 2.39}, "birefringence_at_long_wavelengths": 0.399, "birefringence_at_589_nm": 1.25, "abbe_number": null, "onset_of_direct_absorption_at_1_per_μm_eV": 1.49, "onset_above_band_gap_eV": 0.09, "onset_of_direct_absorption_at_10_per_μm_eV": 1.72, "direct_absorption_at_589_nm_per_μm": 18, "efficiency_of_an_ideal_solar_cell_0.5_μm_thick_by_direct_absorption_percent": 29.0}, "ground_state": {"method": "r²SCAN", "program": "dft", "energy_above_hull_meV_per_atom": 49, "magnetic_order": "antiferromagnetic"}, "notes_on_the_results": {"notes": ["Every transition is moved up by 1.08 eV, which makes the least direct gap 1.49 eV, as in HSE06. The band gap in HSE06 is 1.41 eV, and without phonons nothing is absorbed between the two.", "The transition across r²SCAN's least direct gap is weak: its Kane energy 2|p|²/m is 0.04 eV, as a mean over polarisations (0.06 across c and 0.00 along c). That is summed over the 2 transitions within about 0.03 eV of the lowest. The first transition at that point whose mean Kane energy is 1 eV or more lies 1.77 eV higher.", "Some polarisation reaches 1 per μm at 1.49 eV, and at 1.62 eV all of them do, a spread of 0.13 eV. By axis, it is first reached at 1.49 eV across c and 1.57 eV along c.", "Up to 8 eV, the mean ε₂, smoothed, has peaks of 2.7 at 2.1 eV, 4.8 at 3.2 eV, 5.6 at 4.6 eV and 7.1 at 5.7 eV.", "Light of 589 nm lies above the direct gap, so the index there is the real part of a complex one, which we haven't tested and which can change fast with the wavelength. The mean index rises by 0.1434 from 656 to 486 nm, for an Abbe number of 12.4, which doesn't count, since the crystal absorbs at or near those wavelengths.", "Sunlight (AM1.5G) offers 32.7 mA/cm² above the band gap of 1.41 eV, of which a film 500 nm thick on a mirror, with no reflection at its front, absorbs 28.5 by direct transitions. With only the radiative loss of a perfect absorber with that gap, a film's efficiency would be 29.0%. That is as uncertain as the absorption near the edge.", "The shift exceeds the gap that it corrects, so the strength of the absorption near the edge is uncertain. Where that absorption is strong, the index is uncertain too, even at long wavelengths. In a magnet one shift for all transitions is crude, and those within an ion's own shell, which colour many such crystals, are missing. Its magnetic order, with its orbitals, has less symmetry than the given structure, and so adds to any difference between polarisations. Domains, or warmth, would average that part out.", "The order of its spins splits polarisations that the given structure makes alike, so the spread of the onsets is unsure, and the birefringence may owe something to that order.", "The remaining notes are on the crystal's structure and ground state.", "In its magnetic order, a distortion strains the crystal by up to 0.7% and shifts atoms by up to 0.07 Å, which is averaged out in the structure that is given.", "Without a U, the gap in r²SCAN of a compound with moments on an open d shell can be several times too narrow."]}, "run_times": {"this_property": ["HSE06 single point with band energies (48 atoms, 8 k-points, bands at 5 k-points, spin-polarised): 1.8 min on 32 vCPUs (AMD EPYC).", "r²SCAN single point with independent-particle optics, 2 runs (48 atoms, 72 k-points, spin-polarised): 4.4 min (1 k-point for the optics, 196 empty bands) and 2.3 h (302 empty bands) on 16 vCPUs (AMD EPYC).", "Together these used 38 vCPU-hours."]}}